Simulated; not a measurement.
{"formula": "ZrIr", "space_group": "Pm-3m", "property": "relaxed structure and ground state", "method": {"name": "r²SCAN", "program": "ABINIT 10.8.3", "in_general": "The crystal is relaxed with density functional theory in ABINIT, a plane-wave PAW code, using r²SCAN, a meta-GGA functional, with spin. DFT starts from a learned potential's guess (PET-MAD or PET-OMat) where that lies near the starting structure, and from the starting structure too where the guess goes far. A few collinear magnetic orders are tried wherever a moment survives, and the relaxation keeps the starting symmetry unless such an order lowers it. All this is at 0 K, for perfectly ordered crystals, without zero-point energy, spin–orbit coupling, a Hubbard U or long-range dispersion forces. ABINIT's PAW files are the JTH set, which was made with PBE."}, "values": {"volume_Å3_per_atom": 17.84, "density_g_per_cm3": 13.19, "formation_energy_eV_per_atom": -0.863, "band_gap_eV": 0.0, "magnetic_order": "none"}, "structure": {"cell": {"a": 3.292}, "sites": [["Zr", "1a", 0, 0, 0], ["Ir", "1b", 0.5, 0.5, 0.5]], "relaxed_in": "r²SCAN", "starting_structure": "a calculated one from the Materials Project", "before_relaxation": {"space_group": "Pm-3m", "cell": {"a": 3.317}, "sites": [["Zr", "1a", 0, 0, 0], ["Ir", "1b", 0.5, 0.5, 0.5]]}}, "notes_on_the_results": {"notes": ["Relaxed ZrIr: space group Pm-3m, 2 atoms in the primitive cell, 17.84 Å³ per atom, 13.19 g/cm³", "Neighbours: Zr has 8 Ir at 2.85 Å and 6 Zr at 3.29 Å. Ir has 8 Zr at 2.85 Å and 6 Ir at 3.29 Å.", "Formation energy: −0.863 eV per atom, from ω-Zr (space group P6/mmm, lower in r²SCAN than its usual form) and fcc Ir (space group Fm-3m).", "Magnetism: no moments.", "This is the lowest state found from six collinear starts. On the structure relaxed from parallel spins, rougher runs with fewer k-points give the states these energies in meV per Ir: parallel (0.2 μB on Ir), −3.4; no moments, 0. With each relaxed and with the full k-points, the lowest of them loses its moments.", "Band gap (r²SCAN): none, so it is a metal. The density of states at the Fermi level, averaged over about 0.1 eV, is 0.88 per eV per atom."]}, "run_times": {"this_calculation": ["The learned potential PET-MAD, first guess at the structure, which DFT may not use (2 atoms): 11 s on 4 vCPUs (Intel Xeon).", "ABINIT, r²SCAN single point, 7 runs (light settings): from 26 s (2 atoms, 1,024 k-points) to 4.7 min (4 atoms, 512 k-points, spin-polarised) on 16 vCPUs (AMD EPYC), summing to 14 min.", "The learned potential PET-OMat, finite-difference Hessian to precondition DFT's relaxation, 5 runs (2 atoms): 9 to 13 s each on 4 vCPUs (AMD EPYC), summing to 56 s.", "ABINIT, r²SCAN relaxation, 5 runs (2 atoms): from 43 s (3,456 k-points, 2 steps) to 15 min (1,372 k-points, spin-polarised, 2 steps) on 16 vCPUs, summing to 25 min.", "ABINIT, r²SCAN single point with band energies (2 atoms, 1,372 k-points, bands at 118 k-points): 40 s on 16 vCPUs (AMD EPYC).", "Together these used 10 vCPU-hours."]}}